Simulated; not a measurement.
{"formula": "Bi2S3", "space_group": "Pnma", "property": "the gap in a hybrid made for molecules, with unscreened exchange at long range", "method": {"name": "a long-range corrected hybrid, starting from the crystal as relaxed in r²SCAN+rVV10", "program": "dft", "settings": {"hybrid": "CAM-B3LYP"}, "run_in": "CAM-B3LYP", "as_run": ["The DFT code calculated the crystal as relaxed in r²SCAN+rVV10, with no atom moved, in CAM-B3LYP, which has 19% exact exchange at short range and 65% at long range, with parameters fitted to molecules."], "in_general": "CAM-B3LYP (Yanai et al., 2004) and LC-ωPBE (Vydrov and Scuseria, 2006) lack a crystal's screening. Spin–orbit coupling and zero-point motion are left out. Allowing for those, in our tests CAM-B3LYP's gaps were 1 to 3 eV too wide in semiconductors and main-group oxides, and LC-ωPBE's 4 to 5, reaching 5 and 7 with partly filled d shells. CAM-B3LYP was within about 1 eV in alkali halides and alkaline-earth fluorides. The DFT code gives the levels and the moments. Our own scripts find the band edges, taking levels between the k-mesh's points from a like hybrid of shorter range.", "caveats": ["Spin–orbit coupling, which is left out, may narrow this gap. In our tests on 266 insulators with bismuth, pooled over methods from PBE and r²SCAN to hybrids and G₀W₀, it took 0.45 eV off the gap in the median, and up to 1.7."]}, "notes": ["The DFT code calculated the crystal as relaxed in r²SCAN+rVV10, with no atom moved, in CAM-B3LYP, which has 19% exact exchange at short range and 65% at long range, with parameters fitted to molecules."], "structure": {"cell": {"a": 11.361, "b": 3.987, "c": 11.076}, "sites": [["Bi", "4c", 0.0132, 0.25, 0.1742], ["Bi", "4c", 0.3393, 0.25, 0.9672], ["S", "4c", 0.0491, 0.25, 0.6286], ["S", "4c", 0.2141, 0.25, 0.3067], ["S", "4c", 0.3784, 0.25, 0.5573]], "relaxed_in": "r²SCAN+rVV10", "starting_structure": "a measured one from the Crystallography Open Database"}, "values": {"band_gap_by_CAM-B3LYP_in_eV": 4.35}, "notes_on_the_results": {"notes": ["Band gap (CAM-B3LYP): 4.35 eV, indirect, from a point near k = (0.33, 0, 0) to Γ. At their nearest, the two edges' k-points lie 0.18 Å⁻¹ apart. The least direct gap is 4.39 eV, at a point near k = (0, 0, 0.18). Spin–orbit coupling, which is left out, may narrow this gap. In our tests on 266 insulators with bismuth, pooled over methods from PBE and r²SCAN to hybrids and G₀W₀, it took 0.45 eV off the gap in the median, and up to 1.7. r²SCAN+rVV10's own gap is 1.60 eV, and its least direct gap is 1.64 eV. Here k is in the reciprocal axes of the conventional cell."]}, "run_times": {"this_calculation": ["CAM-B3LYP single point (20 atoms, 24 k-points): 2.2 min on 32 vCPUs (Intel Xeon).", "The DFT code, double-range-separated hybrid single point with band energies (20 atoms, 24 k-points, bands at 8 k-points): 3.5 min on 32 vCPUs (AMD EPYC).", "Together these used 3.0 vCPU-hours."]}}